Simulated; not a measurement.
{"formula": "La3IrAl3Sn2", "space_group": "P-62m", "property": "Bader charges", "method": {"name": "r²SCAN, with Bader's analysis of the density", "program": "our DFT code", "known_error": "In our tests on over 100 crystals, our DFT code's and VASP's mean charges of an element differed by 0.01 e in the median, and by about 0.3 e at most, in perchlorates, where our DFT code's match a calculation with all the electrons."}, "notes": ["A Bader charge is not an oxidation state: in a salt it's usually smaller, and in an alloy it also counts how the atoms share the space.", "Our own script averages the atoms' charges, and gives any maximum of the density on a bond between two like atoms of a non-metal or metalloid to those atoms.", "Electrons between the atoms, as in an electride, count as an atom's unless the density has a maximum there.", "The values leave out spin–orbit coupling."], "values": {"mean_charges_e": {"La": 1.37, "Ir": -3.37, "Al": 0.8, "Sn": -1.56}, "mean_basin_volumes_Å3": {"La": 23.3, "Ir": 36.1, "Al": 15.7, "Sn": 35.0}}, "structure": {"cell": {"a": 7.572, "c": 4.492}, "sites": [["La", "3f", 0.3941, 0, 0], ["Ir", "1a", 0, 0, 0], ["Al", "3g", 0.7906, 0, 0.5], ["Sn", "2d", "1/3", "2/3", 0.5]], "relaxed_in": "r²SCAN", "starting_structure": "a calculated one from the Alexandria database"}, "ground_state": {"method": "r²SCAN", "program": "our DFT code", "energy_above_hull_meV_per_atom": 105, "magnetic_order": "none"}, "run_times": {"this_property": ["Our DFT code, r²SCAN single point with Bader charges (9 atoms, 539 k-points): 33 s on 4 vCPUs (AMD EPYC)."]}}